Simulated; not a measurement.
{"formula": "GeN2", "space_group": "Pa-3", "property": "surface energy and band edges", "of": {"face": "(1 1 0)", "termination": "N, with Ge2N2 at 0.59 Å beneath it as cut"}, "method": {"name": "r²SCAN on a slab, with HSE06 for the band edges that are marked so", "program": "dft", "known_error": "In our tests on ten faces, ionisation energies were on average 0.4 eV off in HSE06 and 0.8 in r²SCAN, and up to 1.1 and 1.7 too low (MgO), and seven faces' affinities 0.3 and 0.4 eV off on average, and up to 0.9 and 1.2; the surface energy is untested."}, "notes": ["The band edges given are the crystal's own.", "Broken Ge–N bonds may be left dangling, and a face that rebonds can have a far lower energy and other band edges.", "The surface stress is rough: in our test on one face of a metal, it went from 0.8 to 1.9 N/m with the mesh and the thickness.", "The cut breaks 25.8 Ge–N (2.01 Å) bonds per nm², for the two new faces together.", "The slab is bare and stoichiometric. A learned potential (PET-OMat) chose its cut and starting positions, from which r²SCAN relaxed it, with its middle held. A reconstruction may have been missed.", "The remaining notes are on the crystal's structure and ground state.", "The gap in r²SCAN is typically 20 to 30% too narrow, by our tests."], "caution": "Some of these results are doubtful; see the notes after them.", "values": {"surface_energy_J_per_m2": 2.74, "ionisation_energy_eV": 6.02, "electron_affinity_eV": 3.05, "ionisation_energy_hse06_eV": 6.39, "electron_affinity_hse06_eV": 2.53, "work_function_eV": 5.11, "gap_at_face_eV": 0.0, "tensile_surface_stress_averaged_over_directions_N_per_m": -3.1, "outer_atoms_move_out_from_slab_middle_A": {"N": 0.07}}, "structure": {"cell": {"a": 4.678}, "sites": [["Ge", "4a", 0, 0, 0], ["N", "8c", 0.4103, 0.4103, 0.4103]], "relaxed_in": "r²SCAN", "starting_structure": "a calculated one from the Open Quantum Materials Database", "slab": {"atoms": 72, "thickness_A": 19.8, "surface_cell": {"a": 4.68, "b": 6.62, "gamma": 90.0}}}, "ground_state": {"method": "r²SCAN", "program": "dft", "energy_above_hull_meV_per_atom": 325, "magnetic_order": "none"}, "notes_on_the_results": {"notes": ["The face has states of its own at the Fermi level. Moments or a larger reconstruction could open a gap and lower the energy.", "HSE06 was run on a mesh that is coarse for a slab with no gap, so its band edges are less sure."]}, "run_times": {"this_property": ["The learned potential PET-OMat, first guess at the structure, which DFT may not use (12 atoms): 6 s on 4 vCPUs (AMD EPYC).", "The learned potential PET-OMat, screening and relaxations of candidate slabs, 3 runs (at most 128 atoms): from 7.5 min (1 face) to 12 min (9 faces) on 16 vCPUs (AMD EPYC), summing to 27 min.", "r²SCAN relaxation in a fixed cell (36 atoms, 16 k-points, cell with vacuum, 6 steps): 39 s on 4 vCPUs (AMD EPYC 9R45).", "r²SCAN relaxation in a fixed cell, 7 runs (cell with vacuum): from 19 s (60 atoms, 16 k-points, 3 steps) to 2.8 min (96 atoms, 32 k-points, 6 steps) on 16 vCPUs, summing to 9.1 min.", "r²SCAN single point, 5 runs: from 4 s (12 atoms, 150 k-points) to 97 s (60 atoms, 25 k-points, cell with vacuum) on 4 vCPUs, summing to 3.2 min.", "r²SCAN single point, 7 runs: from 18 s (12 atoms, 2,232 k-points) to 3.3 min (96 atoms, 72 k-points, cell with vacuum) on 16 vCPUs, summing to 8.8 min.", "r²SCAN single point with band energies (60 atoms, 25 k-points, bands at 28 k-points, cell with vacuum): 52 s on 16 vCPUs (AMD EPYC).", "r²SCAN single point with band energies (12 atoms, 5×5×5 k-mesh, bands at 1 k-point): 5 s on 4 vCPUs (Intel Xeon Platinum 8488C).", "HSE06 single point with band energies, 2 runs (12 atoms, 5×5×5 k-mesh): 13 s (bands at 2 k-points) and 15 s (bands at 1 k-point) on 16 vCPUs.", "HSE06 single point, 3 runs (cell with vacuum): from 66 s (36 atoms, 9 k-points) to 56 min (60 atoms, 10 k-points) on 16 vCPUs (AMD EPYC), summing to 92 min.", "Together these used 37 vCPU-hours.", "These runs were for 3 cuts of its faces together."]}}